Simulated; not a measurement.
{"reaction": "Fe(CO)4(N2) → Fe(CO)3(N2) + CO", "what": "Loss of CO from tetracarbonyl(dinitrogen)iron as a neutral molecule, in the gas", "ligands": {"CO": "carbonyl", "N2": "dinitrogen"}, "about": "Each species is calculated as one uncharged molecule in vacuum, in its lowest form found, whatever its form in a real solid, liquid or vapour. Molecules are chosen to fill series, and some have never been made.", "series": ["Loss of CO from Fe(CO)4Z (Z neutral) as a neutral molecule, in the gas"], "method": {"program": "The DFT code, in Gaussian basis sets, with all electrons and scalar relativity (X2C).", "structures": "Shapes, conformers and spins were searched with the learned potential OrbMol-v2. The lowest few of each spin were then relaxed in PBE0-D3(BJ), which also gave the harmonic vibrations. That used x2c-TZVPPall on C and H, and the energies' basis on other atoms.", "energies": "Single points on those structures, each with a search for lower electronic states, in x2c-TZVPPall (quadruple zeta from K on) with added diffuse functions, and with no counterpoise correction. Open shells are unrestricted, and so is a singlet where that lowers it. Each species has the spin that is lowest in ωB97M-V, which is the main method. ωB97M(2) is a double hybrid. Its second-order term can fail badly for a partly filled d shell, above all in the first row.", "CCSD(T)": "On restricted Hartree–Fock orbitals, in x2c-TZVPPall, plus MP2's change on going to x2c-QZVPPall with added diffuse functions. Hf to Hg instead have cc-pwCVTZ-PP and cc-pwCVQZ-PP, with core potentials. The valence is correlated, with any shells just under it, and the rest is frozen. It isn't extrapolated to a complete basis.", "thermal_terms": "An ideal gas at 1 bar, of rigid rotors with PBE0-D3(BJ)'s unscaled harmonic vibrations. The entropy of modes under about 100 cm⁻¹ is damped by Grimme's formula. Only one conformer counts, so entropies and free energies of floppy molecules are rough. All the methods share these terms, and the spin–orbit shift.", "charges_and_bond_orders": "Intrinsic charges and spin populations come from the DFT code's own form of intrinsic atomic orbitals, and bond orders are Wiberg–Mayer indices in similar orbitals.", "spin_orbit_coupling": "Only degenerate radicals' first-order lowering is counted, from their PBE0 orbitals, or for a free atom from the DFT code's built-in PBE atom."}, "check_against_measurements": "On 25 measured binding enthalpies of neutral ligands (mostly CO on transition metals, and amines and ethers on group 13), ωB97M-V is off by a mean of 13 kJ/mol (12%), and misses the marks that were set beforehand. Its changes between like molecules are 52% off, and 23 of the 27 clear ones have the right sign. The other methods' mean errors are PBE0-D3(BJ) 14% (a miss), r²SCAN-D4 17% (a miss), ωB97M(2) 27% (a miss), CCSD(T) 9.9% on 18. CCSD(T)'s leaves out 2 cases with a free Cu atom or opposed spins, withheld by a rule made after this check showed that such values can be far off.", "check_of_the_search": "Of 139 random reactions that were searched again, with 2.5 times the effort and other random starts, 0 of 263 species and 2 of 32 saddles came out over 4 kJ/mol lower. The largest fall in a barrier was 41 kJ/mol (13%). The reaction enthalpies moved by a mean of 0.1 kJ/mol (0.04%). That leaves out 1 whose repeat hadn't ended.", "doubts": ["Some of these results are doubtful; see the notes after them."], "products_less_reactants": {"enthalpy_at_298_K_kJ_per_mol": {"ωB97M-V": 106.2, "PBE0-D3(BJ)": 124.5, "r²SCAN-D4": 148.8, "ωB97M(2)": 214.4, "CCSD(T)": 144.8}, "agreement": "The 5 values agree on its sign. They span 108 kJ/mol, or 102% of ωB97M-V's.", "its_parts_kJ_per_mol": {"ωB97M-V electronic energy": 116.7, "spin–orbit shift": 0.0, "PBE0-D3(BJ) zero-point energy": -15.9, "heating to 298 K": 5.3}, "PBE0-D3(BJ)_entropy_at_298_K_J_per_mol_K": 190, "ωB97M-V_Gibbs_energy_at_1_bar_kJ_per_mol": {"298 K": 49, "500 K": 11, "700 K": -28}, "D3(BJ)_dispersion's_part_of_PBE0's_value_kJ_per_mol": 10.4}, "the_broken_bond_in_PBE0-D3(BJ)": {"ligand": "CO", "distances_Å": {"Fe–C": 1.797}, "bond_order": 0.76, "relaxed_force_constant_N_per_m": 272, "ligand's_intrinsic_charge_e": -0.16, "ligand's_Bader_charge_e": -0.18, "electronic_energy_to_part_the_unrelaxed_fragments_kJ_per_mol": 212, "their_relaxation_afterwards_kJ_per_mol": {"the rest": -76, "the ligand": -1}}, "ceilings_on_the_rate": {"method": "A rough ceiling, as no path was searched: the equilibrium constant, times the rate at which the two products would rejoin if every collision of hard spheres 5 Å across did so, and at most kT/h. A barrier to rejoining, a change of spin or the need to line up makes the real rate lower, perhaps by powers of ten. It's the forward rate alone, in the high-pressure limit, so a small molecule at a reactor's pressure can be far slower, and a surface far faster. The rates aren't checked against measurements, and an error of 10 kJ/mol changes one 8-fold at 300 °C. The methods share their entropies, whose error can be tenfold too, and isn't in the spread.", "200 °C": {"log10_of_the_rate_per_s": {"ωB97M-V": 8.1, "PBE0-D3(BJ)": 6.1, "r²SCAN-D4": 3.4, "ωB97M(2)": -3.8, "CCSD(T)": 3.9}, "spread_across_methods_in_powers_of_ten": 11.9, "in_ωB97M-V": {"set_by": "the products' parting", "ΔH_kJ_per_mol": 106, "log10_of_the_prefactor_of_exp(−ΔH/RT)_per_s": 19.9}}, "300 °C": {"log10_of_the_rate_per_s": {"ωB97M-V": 10.2, "PBE0-D3(BJ)": 8.5, "r²SCAN-D4": 6.3, "ωB97M(2)": 0.3, "CCSD(T)": 6.6}, "spread_across_methods_in_powers_of_ten": 9.9, "in_ωB97M-V": {"set_by": "the products' parting", "ΔH_kJ_per_mol": 106, "log10_of_the_prefactor_of_exp(−ΔH/RT)_per_s": 19.8}}, "400 °C": {"log10_of_the_rate_per_s": {"ωB97M-V": 11.6, "PBE0-D3(BJ)": 10.1, "r²SCAN-D4": 8.2, "ωB97M(2)": 3.2, "CCSD(T)": 8.6}, "spread_across_methods_in_powers_of_ten": 8.4, "in_ωB97M-V": {"set_by": "the products' parting", "ΔH_kJ_per_mol": 105, "log10_of_the_prefactor_of_exp(−ΔH/RT)_per_s": 19.7}}}, "species": [{"species": "Fe(CO)4(N2)", "name": "tetracarbonyl(dinitrogen)iron", "formula": "C4FeN2O4", "spin": "singlet", "spins_tried": ["singlet", "triplet"], "starts_relaxed": {"by the learned potential": 21, "by DFT, until clearly higher": 3}, "in_PBE0-D3(BJ)": {"bonds_to_the_centre": [{"ligand": "CO", "count": 3, "distances_Å": {"Fe–C": 1.797}, "bond_order": 0.76, "relaxed_force_constant_N_per_m": 272, "ligand's_intrinsic_charge_e": -0.16}, {"ligand": "CO", "count": 1, "distances_Å": {"Fe–C": 1.77}, "bond_order": 0.86, "relaxed_force_constant_N_per_m": 313, "ligand's_intrinsic_charge_e": -0.07}, {"ligand": "N2", "count": 1, "distances_Å": {"Fe–N": 1.877}, "bond_order": 0.43, "relaxed_force_constant_N_per_m": 181, "ligand's_intrinsic_charge_e": 0.0}], "angles_degrees": {"C–Fe–C": [89, 120], "C–Fe–N": [91, 180]}, "centre's_charge_e": {"intrinsic": 0.53, "Bader": 0.78}, "dipole_moment_D": 0.82, "highest_filled_level_eV": -7.11, "orbital_gap_eV": 5.7, "zero_point_energy_kJ_per_mol": 113.2, "entropy_at_298_K_J_per_mol_K": 434, "strongest_harmonic_infrared_bands_[cm⁻¹,km/mol]": [[664, 215], [2100, 2643], [2121, 509], [2183, 310], [2394, 184]], "atoms_Å": "Fe 0.000 0.000 0.000; C -0.475 1.239 1.212; O -0.750 2.023 1.990; C 0.652 0.509 -1.595; O 1.091 0.833 -2.595; C -0.088 -1.746 0.418; O -0.118 -2.850 0.693; C 1.646 0.040 0.650; O 2.703 0.066 1.068; N -1.745 -0.043 -0.690; N -2.764 -0.068 -1.092"}}, {"species": "Fe(CO)3(N2)", "name": "tricarbonyl(dinitrogen)iron", "formula": "C3FeN2O3", "spin": "triplet", "⟨S²⟩_in_ωB97M-V": 2.044, "spins_tried": ["singlet", "triplet"], "electronic_energies_of_other_low_spins_over_this_one_kJ_per_mol": {"singlet": {"ωB97M-V": 51.0, "PBE0-D3(BJ)": 47.1, "r²SCAN-D4": 35.7, "ωB97M(2)": -26.9}}, "starts_relaxed": {"by the learned potential": 34, "by DFT, until clearly higher": 3}, "in_PBE0-D3(BJ)": {"bonds_to_the_centre": [{"ligand": "CO", "count": 3, "distances_Å": {"Fe–C": 1.822}, "bond_order": 0.81, "relaxed_force_constant_N_per_m": 226, "ligand's_intrinsic_charge_e": -0.2}, {"ligand": "N2", "count": 1, "distances_Å": {"Fe–N": 1.92}, "bond_order": 0.39, "relaxed_force_constant_N_per_m": 125, "ligand's_intrinsic_charge_e": -0.04}], "angles_degrees": {"C–Fe–C": [97, 98], "C–Fe–N": [107, 142]}, "centre's_charge_e": {"intrinsic": 0.61, "Bader": 0.8}, "centre's_intrinsic_spin_population": 1.78, "dipole_moment_D": 2.2, "highest_filled_level_eV": -6.78, "orbital_gap_eV": 3.89, "zero_point_energy_kJ_per_mol": 83.9, "entropy_at_298_K_J_per_mol_K": 427, "strongest_harmonic_infrared_bands_[cm⁻¹,km/mol]": [[476, 48], [551, 38], [2082, 2471], [2152, 572], [2361, 346]], "atoms_Å": "Fe 0.000 0.000 0.000; C -0.249 -1.624 -0.787; O -0.436 -2.620 -1.308; C -1.763 0.424 0.175; O -2.872 0.678 0.242; C 0.362 0.971 -1.497; O 0.542 1.556 -2.457; N 0.662 -0.343 1.770; N 1.049 -0.531 2.779"}}, {"species": "CO", "name": "carbon monoxide", "formula": "CO", "smiles": "[C-]#[O+]", "spin": "singlet"}], "notes_on_the_results": {"doubts": ["ωB97M-V's reaction energy is 39 kJ/mol below CCSD(T)'s 155 (both electronic), so the main value is unsure.", "The reaction energy by ωB97M(2) lies 66 kJ/mol outside the range of ωB97M-V, PBE0-D3(BJ) and r²SCAN-D4. Either side may be wrong, as where one determinant describes a species badly.", "The methods disagree on the spin of Fe(CO)3(N2): the singlet is lower in ωB97M(2). Every value is for the triplet.", "The DFT code warned of Fe(CO)4(N2) in CCSD(T) (failed full ci check), so that method's value is less sure.", "CCSD(T) is unsure for Fe(CO)3(N2), whose T1 diagnostic is 0.041."]}, "run_times": ["search over shapes, conformers and spins, with the learned potential OrbMol-v2, 3 runs (2 to 11 atoms): 11 to 82 s each on 4 vCPUs (AMD EPYC, Intel Xeon).", "PBE0-D3(BJ) relaxations and vibrations, in the DFT code (11 atoms): 1,008 s on 8 vCPUs (AMD EPYC).", "single points in four functionals, with PBE0's charges and bond orders, in the DFT code (11 atoms): 166 s on 8 vCPUs (AMD EPYC).", "PBE0-D3(BJ) relaxations and vibrations, in the DFT code, 2 runs (2 to 9 atoms): 6 to 2,246 s each on 4 vCPUs (AMD EPYC).", "single points in four functionals, with PBE0's charges and bond orders, in the DFT code, 3 runs (2 to 9 atoms): 9 to 665 s each on 4 vCPUs (AMD EPYC).", "CCSD(T) in a triple-zeta basis, and MP2 in a quadruple-zeta one, in the DFT code, 2 runs (9 to 11 atoms): 584 to 1,639 s each on 16 vCPUs (AMD EPYC).", "CCSD(T) in a triple-zeta basis, and MP2 in a quadruple-zeta one, in the DFT code (2 atoms): 3 s on 4 vCPUs (AMD EPYC).", "PBE0-D3(BJ) single points of the two unrelaxed fragments, in the DFT code (9 atoms): 26 s on 4 vCPUs (AMD EPYC)."]}